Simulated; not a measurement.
{"formula": "PrAlO3", "space_group": "Pm-3m", "property": "orbital make-up of the electronic states", "method": {"name": "r²SCAN, with Löwdin's projections of the states", "program": "our DFT code", "known_error": "In our tests on 61 crystals, our DFT code and VASP agreed within 0.05 eV on a centre and 1 point on a share nine times in ten, but another choice of orbitals often changes a share by 10 to 60% of itself, and typically moves a centre by 0.1 eV, or by 0.3 for an early metal's d and 0.7 for a metal's p."}, "notes": ["Our DFT code projects the states on free atoms' orbitals, made orthogonal by Löwdin's method, and our own script averages over energy, so counts and shares are approximate.", "A shell's centre is the mean energy of the middle 80% of its filled states, over all its element's atoms, and its marks are the means around their 10% and 90% points. Its count includes its share of the bonds, so a formally empty shell has one too.", "What a shell has below the lowest energy that is counted, as in the 2s bands of N, O and F, is left out, so its count can be short.", "Energies are from the valence-band top, and states are counted down to −12 eV. A shell may have gaps between its marks, so its centre is a mean and needn't be a level. Weight in a distant band can pull a mark far out, and the centre too.", "The shares of the highest filled and the lowest empty state are means over any states that are degenerate with them. Those within 0.3 eV can differ, since a flatter band nearby can outweigh that state.", "The rest of the states lies in shells that aren't named, such as most elements' outer s, or in no orbital, as between the atoms. Most metals' empty p shells aren't projected on, so their neighbours' counts and shares take in part of that weight.", "The d shell of Pr is wide enough to take in part of the neighbours' states, so its weight in the filled states can be too high.", "The remaining notes are on the crystal's structure and ground state.", "A real form can lie above another if it is made at high pressure or temperature. DFT can also misrank two forms, as r²SCAN puts rutile above anatase, and hcp Co above bcc.", "Pr is calculated as trivalent, with its 4f electrons held in the core, so their moment and levels are left out. Its PAW file is pslibrary's, regenerated with an added f projector that was set by agreement with VASP.", "Pr's filled 4f level can really lie above the anions' bands, and narrow the gap greatly.", "The gap in r²SCAN is usually too narrow, unless a real 4f level lies inside it."], "structure": {"cell": {"a": 3.765}, "sites": [["Pr", "1a", 0, 0, 0], ["Al", "1b", 0.5, 0.5, 0.5], ["O", "3c", 0, 0.5, 0.5]], "relaxed_in": "r²SCAN", "starting_structure": "a calculated one from the Materials Project"}, "values": {"filled_shells": {"Pr 5d": {"electrons_per_atom": 1.2, "centre_eV": -2.92, "lower_mark_eV": -5.0, "upper_mark_eV": -1.1}, "Al 3p": {"electrons_per_atom": 0.6, "centre_eV": -4.27, "lower_mark_eV": -5.8, "upper_mark_eV": -2.2}, "O 2p": {"electrons_per_atom": 5.1, "centre_eV": -2.5, "lower_mark_eV": -5.1, "upper_mark_eV": -0.7}}, "shares_within_0.3_eV_of_the_valence_band_top_percent": {"O 2p": 96, "Pr 5d": 3, "the rest": 1}, "shares_within_0.3_eV_of_the_conduction_band_bottom_percent": {"Pr 5d": 91, "O 2p": 2, "the rest": 7}, "shares_of_the_highest_filled_state_percent": {"O 2p": 99, "the rest": 1}, "shares_of_the_lowest_empty_state_percent": {"Pr 5d": 93, "the rest": 7}}, "ground_state": {"method": "r²SCAN", "program": "our DFT code", "energy_above_hull_meV_per_atom": 12, "magnetic_order_without_4f_moments": "none"}, "notes_on_the_results": {"notes": ["The remaining notes are on the crystal's structure and ground state.", "The crystal lies 12 meV per atom above another structure of this formula, one from the Materials Project in space group R-3c."]}, "run_times": {"this_property": ["Our DFT code, r²SCAN single point with density of states (5 atoms, 7×7×7 k-mesh, 15×15×15 k-mesh for the density of states): 5 s on 4 vCPUs (AMD EPYC)."]}}